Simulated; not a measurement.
{"formula": "HfTcPtAl", "space_group": "F-43m", "property": "relaxed structure and formation energy", "method": {"name": "r²SCAN", "program": "dft", "known_error": "On alloys and other crystals with few anions or none in our tests, it missed measured formation enthalpies by 0.05 eV per atom and volumes by 1.5% on average. Its competing phases and elements may have used any of our builds. Put on one zero, their energies agreed within 0.13 meV per atom in nine of ten, but about one magnetic run in fifty ended in another state."}, "notes": ["A learned potential took the relaxation's first steps, and DFT finished it. No distortion of lower symmetry was looked for, except any that an order of spins or orbitals brings, so the crystal may be unstable against one.", "The values with spin–orbit coupling rest on a further run, with no atom moved. All the others leave it out.", "The hull is built from a list of measured and predicted phases of these elements, in the same method. Most of those were relaxed by a learned potential and then loosely by DFT, which in a few left the potential's cell as it was.", "In our tests the cohesive energies of 22 transition metals missed by 0.4 eV per atom on average, and a compound carries its elements' errors in proportion.", "The density takes Tc's mass number as 98.", "Our list of phases has no other structure of this formula, so none was compared.", "Technetium has no stable isotope, so this crystal is radioactive.", "Its two gaps alone don't show whether spin–orbit coupling has inverted the bands.", "In an intermetallic compound, boride, carbide or silicide of a transition metal, the gap in r²SCAN can be too wide as well as too narrow."], "caution": "Some of these results are doubtful; see the notes after them.", "values": {"formation_energy_eV_per_atom": -0.881, "energy_above_hull_meV_per_atom": 21, "cohesive_energy_eV_per_atom": 6.35, "band_gap_eV": 0.12, "gap_is_direct": true, "least_direct_gap_eV": 0.12, "density_g_per_cm3": 13.14, "volume_Å3_per_atom": 15.75, "magnetic_order": "none", "formation_energy_with_spin_orbit_eV_per_atom": -0.883, "band_gap_with_spin_orbit_eV": 0.06, "least_direct_gap_with_spin_orbit_eV": 0.06, "dimensions_of_bonding": 3, "is_polar": false, "nearest_neighbours_Å": {"Hf–Pt": 2.74, "Hf–Tc": 2.74, "Tc–Al": 2.74}, "neighbours": {"Hf": "4 Tc at 2.74 Å, 4 Pt at 2.74 Å and 6 Al at 3.16 Å", "Tc": "4 Hf at 2.74 Å, 4 Al at 2.74 Å and 6 Pt at 3.16 Å", "Pt": "4 Hf at 2.74 Å, 4 Al at 2.74 Å and 6 Tc at 3.16 Å", "Al": "4 Tc at 2.74 Å, 4 Pt at 2.74 Å and 6 Hf at 3.16 Å"}, "lowest_mixture_of_other_formulas": [{"formula": "Tc2Al", "space_group": "I4/mmm", "share_of_atoms": 0.3, "formation_energy_eV_per_atom": -0.46, "structure_is_from": "the Materials Project"}, {"formula": "HfPtAl", "space_group": "P-62c", "share_of_atoms": 0.3, "formation_energy_eV_per_atom": -1.118, "structure_is_from": "the Materials Project"}, {"formula": "Pt2HfAl", "space_group": "P6_3/mmc", "share_of_atoms": 0.2, "formation_energy_eV_per_atom": -1.233, "structure_is_from": "our own calculations"}, {"formula": "Hf2TcPt", "space_group": "P4/mmm", "share_of_atoms": 0.2, "formation_energy_eV_per_atom": -0.912, "structure_is_from": "Alexandria"}], "energy_above_that_mixture_meV_per_atom": 21}, "structure": {"cell": {"a": 6.316}, "sites": [["Hf", "4a", 0, 0, 0], ["Tc", "4c", 0.25, 0.25, 0.25], ["Pt", "4d", 0.75, 0.75, 0.75], ["Al", "4b", 0.5, 0.5, 0.5]], "relaxed_in": "r²SCAN", "before_relaxation": {"source": "a calculated one from the Alexandria database", "space_group": "F-43m", "cell": {"a": 6.348}, "sites": [["Hf", "4a", 0, 0, 0], ["Tc", "4c", 0.25, 0.25, 0.25], ["Pt", "4d", 0.75, 0.75, 0.75], ["Al", "4b", 0.5, 0.5, 0.5]]}}, "notes_on_the_results": {"notes": ["With a gap as narrow as this crystal's, r²SCAN can put the wrong valley lowest, as it does in Ge.", "The formation energy is relative to hcp Hf, hcp Tc, fcc Pt and fcc Al.", "No moments survive from a start with parallel spins.", "The band gap is direct, at Γ."]}, "run_times": {"relaxation_and_ground_state": ["The learned potential PET-MAD, first guess at the structure, which DFT may not use (4 atoms): 17 s on 4 vCPUs (AMD EPYC).", "r²SCAN single point, 6 runs (4 atoms): from 5 s (6×6×6 k-mesh, light settings) to 14 s (864 k-points) on 4 vCPUs (Intel Xeon), summing to 46 s.", "r²SCAN relaxation (4 atoms, 7×7×7 k-mesh, 5 steps): 8 s on 4 vCPUs (Intel Xeon).", "r²SCAN single point with band energies, 4 runs (4 atoms, 7×7×7 k-mesh): from 8 s (bands at 72 k-points) to 10 s (bands at 2 k-points) on 4 vCPUs (Intel Xeon), summing to 36 s.", "r²SCAN+SOC single point with band energies, 2 runs (4 atoms, 6×6×6 k-mesh): 12 s (with a search for the band edges over many further k-points) and 15 s (bands at 6 k-points) on 4 vCPUs (Intel Xeon).", "Together these used 8.9 vCPU-minutes."]}}